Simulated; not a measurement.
{"formula": "U2TiS5", "space_group": "Pnma", "property": "magnetic ground state among collinear orders", "method": {"name": "r²SCAN", "program": "dft", "known_error": "On compounds of Ce, Yb and the actinides in our tests, it told rightly whether a magnet has a net moment or is an antiferromagnet in 29 of 41, and gave moments to 30 of 43 that have no magnetic order. Its competing phases and elements may have used any of our builds. Put on one zero, their energies agreed within 0.13 meV per atom in nine of ten, but about one magnetic run in fifty ended in another state."}, "notes": ["The moments are spins alone, and a site's is that within a sphere whose radius is about 0.4 of its atom's shortest bond.", "A label such as S1 counts that element's sites, in the structure's order.", "The values with spin–orbit coupling rest on a further run, with no atom moved and the spins started along c. All the others leave it out. A small change in an actinide's spin doesn't show that the coupling matters little.", "The polarisation is averaged over about 0.1 eV.", "A partly filled 5f shell has several states in r²SCAN, and a calculation can end in one that is up to 0.1 eV per atom above the lowest, with another gap and another ranking of the magnetic orders.", "The moments on uranium are the spins alone, without the orbital moment, which opposes the spin and is usually as large or larger. The real moments on uranium, and their order, may be quite different, or they may vanish.", "Without a U, r²SCAN can turn an insulating sulfide or selenide with moments into a metal, as r²SCAN did GaV₄S₈ in our tests, though most such metals had no gap in HSE06 either.", "r²SCAN can give a metal moments that are too large, or that the real one lacks, and can choose the wrong order."], "caution": "Some of these results are doubtful; see the notes after them.", "values": {"magnetic_order": "ferromagnetic", "kind_of_order_is_decided_in_this_method": true, "net_moment_μB_per_formula_unit": 6.0, "magnetisation_T": 0.44, "site_moments_μB": {"U": 2.43, "Ti": 0.42, "S1": -0.05, "S2": -0.04, "S3": -0.04, "S4": -0.04}, "spin_polarisation_at_fermi_level_percent": 100, "whole_band_gap_of_the_insulating_spin_eV": 1.28, "with_spin_orbit": {"sizes_of_spin_moments_μB": {"U": 2.28, "Ti": 0.45}, "net_spin_moment_μB_per_formula_unit": 5.75}, "without_it_on_the_same_k_points": {"sizes_of_spin_moments_μB": {"U": 2.43, "Ti": 0.42}, "net_spin_moment_μB_per_formula_unit": 6.0}, "list_of_orders": [{"order": "parallel spins", "energy_meV_per_magnetic_atom": 0}, {"order": "spins opposed in all of the U–U pairs at 3.91 Å, none at 3.98 Å, all at 5.58 Å, none at 5.63 Å and all at 6.17 Å (0.2 μB on Ti)", "energy_meV_per_magnetic_atom": 10.4}, {"order": "spins opposed in half of the U–U pairs at 3.91 Å, half at 3.98 Å, half at 5.58 Å, half at 5.63 Å and none at 6.17 Å (0.3 μB on Ti)", "energy_meV_per_magnetic_atom": 15.7}, {"order": "spins opposed in none of the U–U pairs at 3.91 Å, half at 3.98 Å, none at 5.58 Å, all at 5.63 Å and all at 6.17 Å (0.3 μB on Ti)", "energy_meV_per_magnetic_atom": 17.1}]}, "structure": {"cell": {"a": 11.1, "b": 7.967, "c": 7.162}, "sites": [["U", "8d", 0.1713, 0.0003, 0.0625], ["Ti", "4c", 0.4947, 0.25, 0.0783], ["S", "4c", 0.2074, 0.25, 0.3481], ["S", "4c", 0.3114, 0.25, 0.8641], ["S", "4c", 0.4951, 0.25, 0.4405], ["S", "8d", 0.0721, 0.0319, 0.679]], "relaxed_in": "r²SCAN", "starting_structure": "a calculated one from the Materials Project"}, "ground_state": {"method": "r²SCAN", "program": "dft", "energy_above_hull_meV_per_atom": 50}, "notes_on_the_results": {"notes": ["By their coarse meshes of k-points, the list's energies can be several meV off.", "The pairs that S bridges at over 140° are Ti–S–U at 5.37 Å (144°); and U–S–U at 5.58 to 6.17 Å (149 to 163°).", "This is the lowest state found from 12 collinear starts. The list's distances and energies, per U or Ti atom, are from rougher runs with fewer k-points, on the structure relaxed from parallel spins. With the two compared states relaxed and with the full k-points, the best other state lies 9.0 meV per U or Ti atom higher. The list leaves out further states, from +17.2 up.", "It is a half-metal, with its gap in the minority spin. r²SCAN puts the filled 5f levels of uranium too high and the empty ones too low, which can close a gap, and then makes its magnetic order and spin polarisation unreliable.", "Spin–orbit coupling takes the ground state's density of states at the Fermi level from 0.23 to 0.37 per eV per atom."]}}